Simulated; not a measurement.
{"formula": "HfNb3Mn8", "space_group": "Cm", "property": "relaxed structure and formation energy", "method": {"name": "r²SCAN", "program": "dft", "known_error": "On magnetic metals in our tests, it missed measured formation enthalpies by 0.08 eV per atom and volumes by 2% on average. Its competing phases and elements may have used any of our builds. Put on one zero, their energies agreed within 0.13 meV per atom in nine of ten, but about one magnetic run in fifty ended in another state."}, "notes": ["A learned potential took the relaxation's first steps, and DFT finished it. No distortion of lower symmetry was looked for, except any that an order of spins or orbitals brings, so the crystal may be unstable against one.", "In our tests the cohesive energies of 22 transition metals missed by 0.4 eV per atom on average, and a compound carries its elements' errors in proportion.", "The states at the Fermi level are averaged over about 0.1 eV.", "A label such as Nb1 counts that element's sites, in the structure's order.", "The formation energy is relative to hcp Hf, bcc Nb and antiferromagnetic δ-Mn (lower in r²SCAN than its usual form).", "A non-collinear magnetic order, of which none was calculated, may be lower.", "r²SCAN can give a metal moments that are too large, or that the real one lacks, and can choose the wrong order.", "r²SCAN's large moments on Mn made several metals' volumes over 5% too large in our tests."], "caution": "Some of these results are doubtful; see the notes after them.", "values": {"formation_energy_eV_per_atom": -0.088, "energy_above_hull_meV_per_atom": 1, "cohesive_energy_eV_per_atom": 4.38, "band_gap_eV": 0.0, "states_at_fermi_level_per_eV_per_atom": 0.77, "unenhanced_sommerfeld_coefficient_mJ_per_K2_per_mol_of_atoms": 1.8, "density_g_per_cm3": 8.29, "volume_Å3_per_atom": 14.97, "magnetic_order": "antiferromagnetic", "kind_of_order_is_decided_in_this_method": true, "net_moment_μB_per_formula_unit": 0.0, "formation_energy_with_spin_orbit_eV_per_atom": -0.09, "band_gap_with_spin_orbit_eV": 0.0, "states_at_fermi_level_with_spin_orbit_per_eV_per_atom": 0.76, "dimensions_of_bonding": 3, "is_polar": true, "nearest_neighbours_Å": {"Mn–Mn": 2.41, "Nb–Mn": 2.86, "Nb–Nb": 2.88, "Hf–Mn": 2.91}, "neighbours": {"Hf": "12 Mn at 2.91 to 3.01 Å and 4 Nb (2 at 2.98 and 2 at 3.22 Å)", "Nb1": "12 Mn at 2.89 to 3.02 Å, 3 Nb (1 at 2.92 and 2 at 3.22 Å) and 1 Hf at 2.98 Å", "Nb2": "12 Mn at 2.86 to 3.05 Å, 1 Nb at 2.88 Å and 3 Hf (1 at 2.98 and 2 at 3.22 Å)", "Nb3": "4 Nb (1 at 2.88, 1 at 2.92 and 2 at 3.22 Å) and 12 Mn at 2.89 to 3.02 Å", "Mn1 and Mn6": "6 Mn at 2.41 to 2.62 Å, 4 Nb at 2.89 to 3.05 Å and 2 Hf at 2.91 to 2.99 Å [icosahedron]", "Mn2": "6 Mn (5 at 2.53 and 1 at 2.55 Å), 3 Hf (2 at 2.95 and 1 at 3.01 Å) and 3 Nb (2 at 2.97 and 1 at 3.01 Å) [icosahedron]", "Mn3": "6 Mn (2 at 2.49, 2 at 2.52 and 2 at 2.53 Å) and 6 Nb (2 at 2.94, 2 at 2.96 and 2 at 3.02 Å) [icosahedron]", "Mn4 and Mn5": "6 Mn at 2.43 to 2.60 Å, 5 Nb at 2.86 to 2.95 Å and 1 Hf at 2.94 to 2.95 Å [icosahedron]"}, "lowest_mixture_of_other_formulas": [{"formula": "NbMn2", "space_group": "P6_3/mmc", "share_of_atoms": 0.75, "formation_energy_eV_per_atom": -0.055, "structure_is_from": "the Materials Project"}, {"formula": "HfMn2", "space_group": "P6_3/mmc", "share_of_atoms": 0.25, "formation_energy_eV_per_atom": -0.192, "structure_is_from": "the Materials Project"}], "energy_above_that_mixture_meV_per_atom": 1}, "structure": {"cell": {"a": 8.659, "b": 5.125, "c": 8.097, "beta": 90.17}, "sites": [["Hf", "2a", 0, 0, 0], ["Nb", "2a", 0.006, 0, 0.3686], ["Nb", "2a", 0.317, 0, 0.8581], ["Nb", "2a", 0.3196, 0, 0.503], ["Mn", "2a", 0.4869, 0, 0.1886], ["Mn", "2a", 0.6578, 0, 0.9329], ["Mn", "2a", 0.6624, 0, 0.4333], ["Mn", "2a", 0.832, 0, 0.6819], ["Mn", "4b", 0.071, 0.2477, 0.6812], ["Mn", "4b", 0.2496, 0.2472, 0.1827]], "relaxed_in": "r²SCAN", "before_relaxation": {"source": "a calculated one from the Alexandria database", "space_group": "P3m1", "cell": {"a": 4.842, "c": 7.973}, "sites": [["Hf", "1a", 0, 0, 0], ["Nb", "1a", 0, 0, 0.3751], ["Nb", "1b", "1/3", "2/3", 0.4999], ["Nb", "1b", "1/3", "2/3", 0.8708], ["Mn", "1c", "2/3", "1/3", 0.4394], ["Mn", "1c", "2/3", "1/3", 0.9373], ["Mn", "3d", 0.4955, 0.5045, 0.1894], ["Mn", "3d", 0.8374, 0.1626, 0.6855]]}}, "notes_on_the_results": {"notes": ["The values with spin–orbit coupling rest on a further run, with no atom moved and the spins started along c. All the others leave it out. The coupling's change in the states at the Fermi level is only rough, above all near a band's edge, since its tetrahedra aren't corrected for the bands' curvature.", "The hull is built from a list of measured and predicted phases of these elements, in the same method. Most of those were relaxed by a learned potential and then loosely by DFT, which in a few left the potential's cell as it was. Where a further search of such a phase's structure and magnetic order ended lower and lowers the hull, that result counts.", "The crystal's relaxation began in space group P3m1 with 12 atoms in the primitive cell, and didn't keep that symmetry.", "No other structure of this formula was found to lie lower.", "Against the structure on which the magnetic orders were first compared, the lowest one's relaxation strains the crystal by up to 2.2% and shifts atoms by up to 0.14 Å."]}, "run_times": {"relaxation_and_ground_state": ["The learned potential PET-OMat, first guess at the structure, which DFT may not use (12 atoms): 8 s on 4 vCPUs (AMD EPYC).", "r²SCAN single point (12 atoms, 75 k-points, spin-polarised): 1.9 min on 4 vCPUs (Intel Xeon).", "r²SCAN relaxation, 6 runs (spin-polarised): from 18 s (12 atoms, 288 k-points, 2 steps) to 1.8 min (24 atoms, 120 k-points, 8 steps) on 16 vCPUs (AMD EPYC), summing to 7.2 min.", "r²SCAN single point, 10 runs (12 atoms, light settings): from 14 s (240 k-points) to 51 s (240 k-points, spin-polarised) on 4 vCPUs (Intel Xeon), summing to 5.2 min.", "r²SCAN single point, 45 runs (spin-polarised): from 13 s (12 atoms, 240 k-points, light settings) to 91 s (24 atoms, 240 k-points) on 16 vCPUs, summing to 20 min.", "r²SCAN single point with band energies (24 atoms, 240 k-points, bands at 192 k-points, spin-polarised): 3.8 min on 16 vCPUs (AMD EPYC).", "r²SCAN single point with density of states (24 atoms, 54 k-points, 432-point k-mesh for the density of states, spin-polarised): 83 s on 16 vCPUs (AMD EPYC).", "r²SCAN+SOC single point with density of states (24 atoms, 54 k-points, 432-point k-mesh for the density of states): 3.5 min on 16 vCPUs (AMD EPYC).", "Together these used 10 vCPU-hours."]}}